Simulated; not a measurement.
{"formula": "AgCu3Ta4O12", "space_group": "Im-3", "property": "effective masses", "method": {"name": "r²SCAN without spin–orbit coupling or phonons, as the bare bands' conductivity masses, averaged over each edge's carriers at 300 K", "program": "The DFT code and BoltzTraP2 26.3.1"}, "notes": ["The distance to the next band is the least at one k-point, among the states within 0.1 eV of the edge.", "Spin–orbit coupling on its heavy atoms can change the masses markedly.", "The remaining notes are on the crystal's structure and ground state.", "r²SCAN binds monovalent Cu in oxides too weakly against divalent Cu and the metal, by about 0.1 eV for each Cu atom in our test against measurement. So it makes Cu₂O unstable against CuO and Cu, though the real one is stable.", "The ground state's two gaps alone don't show whether spin–orbit coupling has inverted the bands.", "r²SCAN puts Cu's and Ag's filled d levels too high, so such a compound's gap is typically 0.8 to 1.5 eV too narrow, and can close."], "caution": "Some of these results are doubtful; see the notes after them.", "values": {"electron_mass_mₑ": 0.6, "electron_density_of_states_mass_mₑ": 0.56, "effective_density_of_conduction_states_at_300_K_per_cm3": 1.1e+19, "conduction_bottom_at": "H", "distance_to_the_next_conduction_band_eV": 0.3, "hole_mass_mₑ": 1.6, "hole_density_of_states_mass_mₑ": 2.8, "effective_density_of_valence_states_at_300_K_per_cm3": 1.2e+20, "valence_top_at": "H", "distance_to_the_next_valence_band_eV": 0.0}, "structure": {"cell": {"a": 7.625}, "sites": [["Ag", "2a", 0, 0, 0], ["Cu", "6b", 0, 0.5, 0.5], ["Ta", "8c", 0.25, 0.25, 0.25], ["O", "24g", 0, 0.1898, 0.3001]], "relaxed_in": "r²SCAN", "starting_structure": "a calculated one from the Open Quantum Materials Database"}, "ground_state": {"method": "r²SCAN", "program": "dft", "energy_above_hull_meV_per_atom": 93, "magnetic_order": "none"}, "notes_on_the_results": {"notes": ["Three bands meet at the valence top, to within 5 meV.", "The gap of these bands, 0.17 eV, is well under HSE06's with spin–orbit coupling, 1.22, so their edges may be other states than the real ones, or have other shapes."], "on_the_method": {"known_error": "These bands' gap is far from HSE06's, which our tests don't cover, and a light band's mass can then be off by a factor of two or more."}}, "run_times": {"this_property": ["r²SCAN single point with band energies, 2 runs (20 atoms, 5×5×5 k-mesh): 13 s (bands at 23 k-points) and 14 s (bands at 24 k-points) on 4 vCPUs (AMD EPYC).", "r²SCAN single point with band energies, 4 runs (20 atoms, 5×5×5 k-mesh): from 14 s (bands at 116 k-points) to 21 s (bands at 320 k-points) on 16 vCPUs (AMD EPYC), summing to 70 s.", "BoltzTraP2, band interpolation and Boltzmann transport (20 atoms, 6 bands, 250 irreducible k-points): 18 s on 4 vCPUs (AMD EPYC).", "Together these used 22 vCPU-minutes."]}}